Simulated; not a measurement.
{"formula": "NiPt2In4", "space_group": "R-3m", "property": "relaxed structure and formation energy", "method": {"name": "r²SCAN", "program": "our DFT code", "known_error": "On alloys and other crystals with few anions or none in our tests, it missed measured formation enthalpies by 0.05 eV per atom and volumes by 1.5% on average. Its competing phases and elements may have used any of our builds. Put on one zero, their energies agreed within 0.13 meV per atom in nine of ten, but about one magnetic run in fifty ended in another state."}, "notes": ["A learned potential took the relaxation's first steps, and DFT finished it. No distortion of lower symmetry was looked for, except any that an order of spins or orbitals brings, so the crystal may be unstable against one.", "The values with spin–orbit coupling rest on a further run, with no atom moved. All the others leave it out. In our tests on six compounds, our DFT code and VASP differed by 0.01 eV per atom on average in the coupling's effect on the formation energy.", "The hull is built from a list of measured and predicted phases of these elements, in the same method. Most of those were relaxed by a learned potential and then loosely by DFT, which in a few left the potential's cell as it was.", "In our tests the cohesive energies of 22 transition metals missed by 0.4 eV per atom on average, and a compound carries its elements' errors in proportion.", "The states at the Fermi level are averaged over about 0.1 eV.", "A label such as In1 counts that element's sites, in the structure's order.", "The formation energy is relative to ferromagnetic fcc Ni, fcc Pt and tetragonal In.", "Our list of phases has no other structure of this formula, so none was compared."], "values": {"formation_energy_eV_per_atom": -0.403, "energy_above_hull_meV_per_atom": 118, "cohesive_energy_eV_per_atom": 4.06, "band_gap_eV": 0.0, "states_at_fermi_level_per_eV_per_atom": 0.52, "unenhanced_sommerfeld_coefficient_mJ_per_K2_per_mol_of_atoms": 1.22, "density_g_per_cm3": 10.61, "volume_Å3_per_atom": 20.31, "magnetic_order": "none", "formation_energy_with_spin_orbit_eV_per_atom": -0.389, "band_gap_with_spin_orbit_eV": 0.0, "states_at_fermi_level_with_spin_orbit_per_eV_per_atom": 0.53, "dimensions_of_bonding": 3, "is_polar": false, "nearest_neighbours_Å": {"Ni–Pt": 2.54, "Pt–In": 2.7, "Ni–In": 2.72}, "neighbours": {"Ni": "2 Pt at 2.54 Å and 6 In at 2.72 Å", "Pt": "1 Ni at 2.54 Å and 7 In (3 at 2.70, 3 at 2.81 and 1 at 2.89 Å)", "In1": "4 Pt (3 at 2.70 and 1 at 2.89 Å) and 6 In (3 at 3.02 and 3 at 3.50 Å)", "In2": "3 Ni at 2.72 Å, 3 Pt at 2.81 Å and 6 In (3 at 3.40 and 3 at 3.50 Å)"}, "lowest_mixture_of_other_formulas": [{"formula": "PtIn2", "space_group": "Fm-3m", "share_of_atoms": 0.857, "formation_energy_eV_per_atom": -0.608, "structure_is_from": "the Materials Project"}, {"formula": "Ni", "share_of_atoms": 0.143}], "energy_above_that_mixture_meV_per_atom": 118}, "structure": {"cell": {"a": 4.245, "c": 27.33}, "sites": [["Ni", "3a", 0, 0, 0], ["Pt", "6c", 0, 0, 0.0931], ["In", "6c", 0, 0, 0.1989], ["In", "6c", 0, 0, 0.3764]], "relaxed_in": "r²SCAN", "before_relaxation": {"source": "a calculated one from the Alexandria database", "space_group": "R-3m", "cell": {"a": 4.336, "c": 27.215}, "sites": [["Ni", "3a", 0, 0, 0], ["Pt", "6c", 0, 0, 0.0937], ["In", "6c", 0, 0, 0.2002], ["In", "6c", 0, 0, 0.3761]]}}, "notes_on_the_results": {"notes": ["No lower state came from starting with parallel or opposed spins."]}, "run_times": {"relaxation_and_ground_state": ["The learned potential PET-OMat, first guess at the structure, which DFT may not use (7 atoms): 7 s on 4 vCPUs (AMD EPYC).", "Our DFT code, r²SCAN single point, 7 runs (7 atoms): from 11 s (392 k-points, light settings) to 26 s (338 k-points, spin-polarised, light settings) on 4 vCPUs (Intel Xeon), summing to 1.9 min.", "Our DFT code, r²SCAN single point, 3 runs (14 atoms, spin-polarised, light settings): from 21 s (169 k-points) to 36 s (196 k-points) on 16 vCPUs (Intel Xeon), summing to 89 s.", "Our DFT code, r²SCAN relaxation (7 atoms, 338 k-points, 6 steps): 28 s on 4 vCPUs (Intel Xeon).", "Our DFT code, r²SCAN single point with band energies (7 atoms, 392 k-points, bands at 180 k-points): 56 s on 4 vCPUs (Intel Xeon).", "Our DFT code, r²SCAN single point with density of states (7 atoms, 196 k-points, 1,568-point k-mesh for the density of states): 22 s on 4 vCPUs (Intel Xeon).", "Our DFT code, r²SCAN+SOC single point with density of states (7 atoms, 196 k-points, 1,568-point k-mesh for the density of states): 34 s on 16 vCPUs (Intel Xeon).", "Together these used 48 vCPU-minutes."]}}